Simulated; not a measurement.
{"material": "NiSi", "space_group": "Pmmn (59)", "method": "Plane-wave PAW DFT in our DFT code, on a perfect, fully ordered crystal, which may really be disordered, or stable only at another pressure or temperature. The main method, r²SCAN, relaxed it at 0 K within its space group, and searched its primitive cell for a lower electronic or magnetic state. Its Fermi surface is in r²SCAN, PBEsol, LAK (the meta-GGA of Lebeda, Aschebrock and Kümmel) and HSE06, all from that structure and any moments, with no further search. Spin–orbit coupling is left out unless it's named. The interpolated bands were cut into sheets at a row of energies, for a thermal mean at 295 K, and Chambers's formula was summed over the electrons' semiclassical orbits on them, without magnetic breakdown. Except in any section on phonons, the scattering isn't calculated. Every state is assumed to have either the same mean free path λ or the same relaxation time, whose size then cancels from the weak-field Hall coefficient.", "definitions": "The Hall tensor R is that of E = (R B) × J, and is negative for electrons. Its mean is a third of its trace. The Hall density is 1/|eR|, from that mean, and counts the carriers only for a single round pocket. ρλ is the resistivity times an equal path, and its mean is that of the mean conductivity. The Hall mobility is the size of the mean R over the mean resistivity, so in an anisotropic metal it mixes directions. It's left out where the anisotropy is extreme, or puts it above the mobility for every choice of axes. The ballistic conductance is per area of the named plane. x lies along a, y in the plane of a and b, and z at right angles to both.", "tests": "Our tests, as shares of a Hall tensor's largest component (or of 0.5e-10 m³/C, if that is more), for assumed scattering: in the main method, finer meshes and sheets moved about 4,000 metals' tensors at 0 K by a median 0.3%, about one in 100 by over 10%, and the worst by 56%. Our own sum over the triangles stands in for the orbits where the usual sheets failed, where ρλ differs over tenfold between directions, or where the tensors at 0 and 295 K lie very far apart. In PBEsol, VASP with BoltzTraP2 repeated 131 cells of up to 8 atoms within a median 2.5% for equal paths and 5% for equal times, though a tenth were over about 20% off, and the worst 73%. The finer settings moved the mean transverse magnetoresistance at 100 T nm by a median 0.3% of itself and up to 20%, where it's over 0.001%. HSE06's k-mesh is twice as coarse as the others', and neither it nor the phonons' meshes were tested.", "lab_check": "Our Hall coefficients missed their lab check, which was fixed beforehand for equal paths. In 15 nonmagnetic compounds at room temperature, two of them silicides and none an aluminide, the main method's differed from the measured ones by a median 59%, with one sign wrong, and 5 of 14 elements' signs were wrong too. For equal times the compounds' differed by 57%, with no sign wrong. With the phonons' own scattering they differed by 39%, with no sign wrong, in the 14 that gave a value. Most of the measurements are of films or were read off figures, and three doubtful ones were left out. Other studies of three of our worst misses, which we looked for only afterwards, differ from those used by up to tenfold and lie nearer to ours, so these figures may overstate our errors up to twofold.", "series": ["The Ni–Si system: Hall coefficients"], "doubts": ["Some of these results are doubtful; see the notes after them."], "with_the_phonons'_scattering": {"method": "The linearised Boltzmann equation was solved at 295 K, at each functional's own 0 K lattice and without spin–orbit coupling, with harmonic phonons and their couplings from density-functional perturbation theory. It leaves out thermal expansion, anharmonicity, defects and all other scattering. The mean free path is ρλ over the resistivity, averaged over three axes.", "by_method": {"r²SCAN": {"Hall_coefficient_1e-10_m3_C": {"field along a": 1.41, "field along b": -1.71, "field along c": 1.65, "mean": 0.449}, "resistivity_uohm_cm": {"along a": 11.4, "along b": 11.0, "along c": 6.82, "mean": 9.21}, "mean_free_path_nm": 14.5, "Hall_mobility_cm2_V_s": 4.9, "cell_lengths_A": [2.952, 3.283, 4.669]}, "PBEsol": {"Hall_coefficient_1e-10_m3_C": {"field along a": 1.26, "field along b": -1.77, "field along c": 1.36, "mean": 0.281}, "resistivity_uohm_cm": {"along a": 11.3, "along b": 10.9, "along c": 6.83, "mean": 9.18}, "mean_free_path_nm": 14.0, "Hall_mobility_cm2_V_s": 3.1, "cell_lengths_A": [2.951, 3.276, 4.674]}, "RPBE": {"Hall_coefficient_1e-10_m3_C": {"field along a": 1.05, "field along b": -1.65, "field along c": 1.21, "mean": 0.201}, "resistivity_uohm_cm": {"along a": 12.8, "along b": 12.3, "along c": 7.67, "mean": 10.3}, "mean_free_path_nm": 12.4, "Hall_mobility_cm2_V_s": 1.9, "cell_lengths_A": [3.045, 3.308, 4.744]}}, "the_resistivity's_lab_check": "This method missed its lab check. At room temperature the main method differed from the measured phonon-limited resistivities of 10 compounds by a factor of 1.6 on average (7 too low). Studies of one compound can differ by 70%. It differed from 16 less certain values, most of which include defects' resistance, by a factor of 1.9 on average (15 too low)."}, "Hall_coefficient_at_295_K_for_assumed_scattering_1e-10_m3_C": {"r²SCAN": {"equal_mean_free_paths": {"field along a": -1.37, "field along b": -3.79, "field along c": 0.142, "mean": -1.67}, "equal_relaxation_times": {"field along a": 2.73, "field along b": -0.668, "field along c": 1.67, "mean": 1.24}}, "PBEsol": {"equal_mean_free_paths": {"field along a": -1.34, "field along b": -3.6, "field along c": 0.118, "mean": -1.61}, "equal_relaxation_times": {"field along a": 2.43, "field along b": -0.849, "field along c": 1.49, "mean": 1.02}}, "LAK": {"equal_mean_free_paths": {"field along a": -1.4, "field along b": -3.95, "field along c": 0.18, "mean": -1.73}, "equal_relaxation_times": {"field along a": 3.0, "field along b": -0.497, "field along c": 1.87, "mean": 1.46}}, "HSE06": {"equal_mean_free_paths": {"field along a": -1.52, "field along b": -3.95, "field along c": 0.303, "mean": -1.72}, "equal_relaxation_times": {"field along a": 2.15, "field along b": -0.933, "field along c": 1.63, "mean": 0.949}}}, "its_mean_for_equal_paths": {"sign": "All 4 methods with a value have it negative, though they share that assumption.", "range_across_methods_1e-10_m3_C": 0.12, "as_percent_of_their_mean_size": 7.1, "equal_times_give_the_opposite_sign_in": ["r²SCAN", "PBEsol", "LAK", "HSE06"]}, "by_band_in_r²SCAN_for_equal_paths": {"about": "The bands near the Fermi level, upwards in energy, but for those with next to no part. Two that a screw axis sticks together on a face of the zone count as one.", "bands": [{"percent_of_the_conductivity": 41.0, "part_of_the_mean_Hall_coefficient_1e-10_m3_C": 2.17}, {"percent_of_the_conductivity": 59.0, "part_of_the_mean_Hall_coefficient_1e-10_m3_C": -3.85}]}, "magnetoresistance": {"about": "The rise of the resistivity in a field, in % and to no finer than 0.001, for equal paths. It depends only on the field times the path. A mean is over fields and currents along x, y and z. These values have no lab check.", "transverse_mean": {"r²SCAN": {"100 T nm": 0.73, "1000 T nm": 30.0}, "PBEsol": {"100 T nm": 0.73, "1000 T nm": 30.0}, "LAK": {"100 T nm": 0.73, "1000 T nm": 31.0}, "HSE06": {"100 T nm": 0.75, "1000 T nm": 30.0}}, "longitudinal_mean": {"r²SCAN": {"100 T nm": 0.41, "1000 T nm": 13.0}, "PBEsol": {"100 T nm": 0.41, "1000 T nm": 12.0}, "LAK": {"100 T nm": 0.41, "1000 T nm": 13.0}, "HSE06": {"100 T nm": 0.42, "1000 T nm": 13.0}}, "in_r²SCAN_at_100_T_nm": {"field along x": {"current along x": 0.54, "current along y": 0.84, "current along z": 0.75}, "field along y": {"current along x": 1.1, "current along y": 0.56, "current along z": 0.65}, "field along z": {"current along x": 0.52, "current along y": 0.55, "current along z": 0.13}}}, "Fermi_surface": {"r²SCAN": {"rho_lambda_1e-16_ohm_m2": {"along a": 14.4, "along b": 16.0, "along c": 11.1, "mean": 13.5}, "mean_speed_1e5_m_s": 7.14, "ballistic_conductance_1e15_S_m2": {"(001)": 0.6, "(100)": 0.513, "(010)": 0.489, "(110)": 0.505, "(101)": 0.575, "(011)": 0.553, "(111)": 0.543}}, "PBEsol": {"rho_lambda_1e-16_ohm_m2": {"along a": 14.0, "along b": 15.5, "along c": 10.7, "mean": 13.0}, "mean_speed_1e5_m_s": 6.85, "ballistic_conductance_1e15_S_m2": {"(001)": 0.621, "(100)": 0.531, "(010)": 0.506, "(110)": 0.522, "(101)": 0.595, "(011)": 0.573, "(111)": 0.561}}, "LAK": {"rho_lambda_1e-16_ohm_m2": {"along a": 14.9, "along b": 16.6, "along c": 11.3, "mean": 13.9}, "mean_speed_1e5_m_s": 7.09, "ballistic_conductance_1e15_S_m2": {"(001)": 0.585, "(100)": 0.497, "(010)": 0.474, "(110)": 0.49, "(101)": 0.559, "(011)": 0.537, "(111)": 0.527}}, "HSE06": {"rho_lambda_1e-16_ohm_m2": {"along a": 14.5, "along b": 15.8, "along c": 11.2, "mean": 13.6}, "mean_speed_1e5_m_s": 8.8, "ballistic_conductance_1e15_S_m2": {"(001)": 0.591, "(100)": 0.509, "(010)": 0.491, "(110)": 0.504, "(101)": 0.572, "(011)": 0.554, "(111)": 0.542}}}, "at_0_K": {"Hall_coefficient_1e-10_m3_C": {"r²SCAN": {"equal_mean_free_paths": {"field along a": -1.38, "field along b": -3.8, "field along c": 0.143, "mean": -1.68}, "equal_relaxation_times": {"field along a": 2.71, "field along b": -0.687, "field along c": 1.68, "mean": 1.23}}}, "largest_change_of_a_component_with_finer_meshes_and_sheets_in_r²SCAN": {"equal_mean_free_paths": {"1e-10_m3_C": 0.002, "percent_of_the_largest_component": 0.0}, "equal_relaxation_times": {"1e-10_m3_C": 0.002, "percent_of_the_largest_component": 0.1}}}, "copper_calculated_likewise": {"Hall_coefficient_at_295_K_1e-10_m3_C": {"with_the_phonons'_scattering": {"r²SCAN": -0.399, "PBEsol": -0.389, "RPBE": -0.477}, "equal_mean_free_paths": {"r²SCAN": -0.357, "PBEsol": -0.358, "LAK": -0.35, "HSE06": -0.375}, "equal_relaxation_times": {"r²SCAN": -0.452, "PBEsol": -0.453, "LAK": -0.444, "HSE06": -0.472}}, "transverse_magnetoresistance_at_100_T_nm_percent": {"r²SCAN": 0.027, "PBEsol": 0.027, "LAK": 0.027, "HSE06": 0.028}}, "structure_in_r²SCAN": {"conventional_cell": {"lengths_A": [2.9519, 3.2825, 4.6689], "angles_deg": [90.0, 90.0, 90.0]}, "primitive_vectors_A": [[2.9519, 0.0, 0.0], [0.0, 3.2825, 0.0], [0.0, 0.0, 4.6689]], "fractional_sites": [["Ni", 0.0, 0.0, 0.1568], ["Ni", 0.5, 0.5, 0.8432], ["Si", 0.0, 0.0, 0.6566], ["Si", 0.5, 0.5, 0.3434]]}, "notes_on_the_results": {"doubts": ["The mean Hall coefficient's sign depends on the scattering: r²SCAN's for equal paths is the opposite of that for equal times and the phonons' own scattering in r²SCAN, PBEsol and RPBE, and so may be wrong."]}, "run_times": ["r²SCAN relaxation of the crystal, with a search for lower electronic states, in our DFT code (4 atoms): 127 s on 32 vCPUs (AMD EPYC).", "r²SCAN Fermi sheets at 295 K, with their orbits in a magnetic field, in our DFT code (4 atoms): 144 s on 16 vCPUs (Intel Xeon).", "r²SCAN Fermi sheets at 0 K, with their orbits in a magnetic field, in our DFT code, 2 runs (4 atoms): 53 to 72 s each on 16 vCPUs (AMD EPYC 9755, Intel Xeon).", "PBEsol Fermi sheets at 295 K, with their orbits in a magnetic field, in our DFT code (4 atoms): 96 s on 16 vCPUs (Intel Xeon).", "LAK Fermi sheets at 295 K, with their orbits in a magnetic field, in our DFT code (4 atoms): 49 s on 16 vCPUs (AMD EPYC).", "HSE06 Fermi sheets at 295 K, with their orbits in a magnetic field, in our DFT code (4 atoms): 200 s on 16 vCPUs (Intel Xeon).", "r²SCAN phonons and their Hall coefficient, in our DFT code (4 atoms): 444 s on 32 vCPUs (AMD EPYC).", "PBEsol relaxation of the crystal, with a search for lower electronic states, in our DFT code (4 atoms): 41 s on 32 vCPUs (AMD EPYC).", "PBEsol phonons and their Hall coefficient, in our DFT code (4 atoms): 1,198 s on 32 vCPUs (AMD EPYC).", "RPBE relaxation of the crystal, with a search for lower electronic states, in our DFT code (4 atoms): 33 s on 32 vCPUs (AMD EPYC).", "RPBE phonons and their Hall coefficient, in our DFT code (4 atoms): 692 s on 32 vCPUs (AMD EPYC 9755)."]}